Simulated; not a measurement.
{"formula": "MgMnO2", "space_group": "Pmmn", "property": "refractive index and optical absorption", "method": {"name": "r²SCAN+U by independent particles, moved to HSE06's gap, without excitons, local fields, phonons or spin–orbit coupling", "program": "dft", "known_error": "We have no test on magnets, and in our tests on 54 other crystals with direct gaps over 1.2 eV, it missed the refractive index measured below the gap by 3% on average."}, "notes": ["In a magnet one shift for all transitions is crude, and those within an ion's own shell, which colour many such crystals, are missing. Its magnetic order, with its orbitals, has less symmetry than the given structure, and so adds to any difference between polarisations. Domains, or warmth, would average that part out.", "The onsets share the error of HSE06's gap. In our tests on eight chalcogenides of divalent manganese, HSE06 missed the measured gap by 0.3 eV on average, and was about 1 eV too narrow in the one oxide.", "The remaining notes are on the crystal's structure and ground state.", "In our tests on oxides of divalent Mn or Ni, the gap in r²SCAN with a U was mostly too narrow, by up to 1.8 eV.", "r²SCAN+U can choose the wrong magnetic order, or give one to a crystal that really has none."], "caution": "Some of these results are doubtful; see the notes after them.", "values": {"refractive_index_at_long_wavelengths": 1.89, "electronic_permittivity": 3.58, "refractive_index_at_589_nm": 1.92, "refractive_index_at_589_nm_by_polarisation": {"along a": 1.91, "along b": 1.95, "along c": 1.92}, "birefringence_at_long_wavelengths": 0.037, "birefringence_at_589_nm": 0.042, "abbe_number": 37, "onset_of_direct_absorption_at_1_per_μm_eV": 4.45, "onset_above_band_gap_eV": 0.83, "onset_of_direct_absorption_at_10_per_μm_eV": 5.23, "direct_absorption_at_589_nm_per_μm": 0, "efficiency_of_an_ideal_solar_cell_0.5_μm_thick_by_direct_absorption_percent": 0.0}, "structure": {"origin_choice": 2, "cell": {"a": 3.042, "b": 4.331, "c": 6.168}, "sites": [["Mg", "2a", 0.25, 0.25, 0.1205], ["Mn", "2a", 0.25, 0.25, 0.6278], ["O", "2b", 0.25, 0.75, 0.1133], ["O", "2b", 0.25, 0.75, 0.6402]], "relaxed_in": "r²SCAN+U (U = 1.7 eV on Mn)", "starting_structure": "a calculated one from the Open Quantum Materials Database"}, "ground_state": {"method": "r²SCAN+U", "program": "dft", "energy_above_hull_meV_per_atom": 19, "magnetic_order": "antiferromagnetic"}, "notes_on_the_results": {"notes": ["Every transition is moved up by 0.85 eV, which makes the least direct gap 3.97 eV, as in HSE06. The band gap in HSE06 is 3.63 eV, and without phonons nothing is absorbed between the two.", "The transition across r²SCAN+U's least direct gap is forbidden or nearly so: its Kane energy 2|p|²/m is under 0.01 eV. The first transition at that point whose mean Kane energy is 1 eV or more lies 1.60 eV higher.", "Direct absorption that is under 1 per μm, but can still matter in a thick piece, begins at the least direct gap of 3.97 eV.", "The polarisations' onsets lie close together: their spread, from where one reaches 1 per μm to where all do, is 0.04 eV.", "Up to 11 eV, the mean ε₂, smoothed by 0.1 eV, has peaks of 4.0 at 6.9 eV and 4.0 at 8.2 eV.", "The order of its spins splits polarisations that the given structure makes alike, so the spread of the onsets is unsure, and the birefringence may owe something to that order.", "The remaining notes are on the crystal's structure and ground state.", "In its magnetic order, a distortion strains the crystal by up to 0.2%, which is averaged out in the structure that is given."]}, "run_times": {"this_property": ["HSE06 single point with band energies (16 atoms, 40 k-points, bands at 5 k-points, spin-polarised): 53 s on 16 vCPUs (Intel Xeon).", "r²SCAN+U single point with independent-particle optics (16 atoms, 245 k-points, 134 bands, k·p interpolation between the k-points, spin-polarised): 1.8 min on 16 vCPUs (Intel Xeon).", "r²SCAN+U single point with independent-particle optics (16 atoms, 245 k-points, 1 k-point for the optics, 44 empty bands, spin-polarised): 26 s on 16 vCPUs (Intel Xeon).", "Together these used 50 vCPU-minutes."]}}